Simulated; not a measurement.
{"reaction": "[Cu(H₂O)₆]²⁺ + CH₃S⁻ ⇌ [Cu(CH₃S)(H₂O)₄]⁺ + 2 H₂O", "what": "Binding of CH₃S⁻, to give Cu(II) with 1 × methanethiolate, at a net charge of +1", "ligand": {"name": "methanethiolate", "as_a_neutral_molecule": "CH₄S", "SMILES_without_its_movable_protons,_and_with_its_donors_numbered": "C[S-:1]"}, "about": "An equilibrium in water at 25 °C and infinite dilution, of the sort that decides what wet etches, cleans and polishes dissolve and keep in solution. A complex here has one central atom, and is given in its lowest form found, with whatever number of bound waters that has. Ions and ligands are crossed to fill series, so many of these species would really precipitate, polymerise or react further, or form too slowly to be seen, and none of that is considered.", "series": ["Binding of CH₃S⁻, to give M(II) with 1 × methanethiolate, at a net charge of +1", "Binding of L, with a charge of −1, to give Cu(II) with 1 × L, at a net charge of +1", "Binding of CH₃S⁻, to give Cu(II) with n × methanethiolate, at a net charge of +2 − n"], "method": {"solvent": "There are two models of the water, both inside a continuum. The fuller one gives each solute 12 explicit outer waters, beyond any that are bound to its centre. The other has no outer waters. The continuum has no hydrogen bonds, and hydrates small or highly charged ions too weakly, so without outer waters a reaction that neutralises charge is often too favourable by many powers of ten.", "structures": "The learned potential OrbMol-v2, with a cheap continuum and corrections from DFT, searched the number of bound waters, the donors, the protons' places, the shape and the conformation. The lowest forms were then relaxed in B3LYP-D4 by PySCF, in C-PCM water with SMD's radii, with def2-SVP on H to F, def2-TZVP on heavier atoms (less the main groups' f functions), and diffuse functions on N, chalcogens and halogens. They were ranked by their free energy in ωB97M-V, the main method, less 8 kJ/mol for each bound water, which is our estimate of its gain from outer waters. The lowest was given outer waters, as were any close second and any likely form with one or two more bound waters, which may last only among outer ones. The lowest of those was then taken, by that method and the potential's vibrations, or by DFT's own where those were in doubt. It's used in every method. The model with no outer waters uses the form from which that cluster was begun, which needn't be its own lowest. Except under its clusters, a species is described below as it is with no outer waters.", "outer_waters": "The learned potential searched about 250 arrangements of the outer waters on that form, and B3LYP-D4 relaxed the whole of the likeliest cluster in which the solute keeps its protons and ligands. Its vibrations are from one-sided differences of DFT's forces, less the potential's estimate of their anharmonic error. A solute X has the chemical potential of X(H₂O)₁₂, less that of (H₂O)₁₂ at a twelfth of the liquid's concentration. One minimum so stands for the liquid's many arrangements. Bound waters may come off as it relaxes, which leaves more than 12 outer ones, and those further ones are subtracted at water's own chemical potential. The solute's conformation isn't searched again among the waters, so it may keep an inner hydrogen bond that they would really open. A free ligand, or an ion with only water's ligands, usually has the mean of two or three independent searches. Any CCSD(T) value with outer waters is ωB97M-V's, plus what CCSD(T) changes in the reaction without them, in which each proton is for this counted as H₃O⁺ less H₂O. There is none if a species has another form among the waters.", "free_energies": "All methods share the terms for nuclear motion: a rigid rotor with B3LYP-D4's unscaled harmonic vibrations, from differences of its forces, with Grimme's free-rotor entropy for modes under about 100 cm⁻¹. Small imaginary wavenumbers, which waters' nearly free turns often give, count as real. The terms include the spin's multiplicity and the symmetry number, which for a complex and its clusters is that of its donors on the nearest ideal polyhedron, halved if it's chiral and its ligand isn't. A linear complex has the whole molecule's, if that is larger. Other forms, conformers and orbital degeneracy aren't counted. Solutes are at 1 mol/L, and water is the pure liquid.", "energies": "Final energies are single points by PySCF, in the def2-TZVPD basis with density fitting, in SMD's continuum of water at 25 °C, with SMD18's radii for Br and I and at least 2 Å for each metal. Elements past Kr have def2's scalar-relativistic core potentials, and there is no other relativity, no spin–orbit coupling and no counterpoise correction. The second continuum is C-PCM, with 1.2 times the van der Waals radii (1.32 Å for H, and at least 2.4 Å for metals) and no surface tensions. The values in a vacuum are on the same structures. There most ions with two or more negative charges don't bind their last electrons, which only the basis holds in. Open shells are unrestricted. Several fillings of the centre's open shell were tried where its levels lie close.", "water": "With outer waters, a water molecule's chemical potential is the step from (H₂O)₁₂ to (H₂O)₁₃, by the means of about 16 searches of each. Without them, it's that of one molecule in the continuum, at 55.34 mol/L.", "properties": "Charges, spins and Wiberg's bond orders are of ωB97M-V's orbitals in SMD, in intrinsic atomic orbitals that are built on the free atoms' Hartree–Fock orbitals. The frontier levels are that calculation's too, where the lowest empty one is often a diffuse state, and the dipole is about the centre of mass.", "tests": "Of 464 species that were searched again with twice the starts, 13 came out over 14 kJ/mol lower with outer waters, which is 2.5 powers of ten in a constant, and 13 as much higher. The largest fall was 25 kJ/mol. Of 925 searches of outer waters on ions that had several, 1 ended over 25 kJ/mol above their middle one, or the lower of two. Such a stray is left out, but wouldn't be noticed in a complex with a ligand, which nearly always has only one. In 189 reactions with no outer waters, ωB97M-V/def2-QZVPPD was 2.9 kJ/mol from the main method on average (4.2% of their free energies' mean size). In 189 reactions with no outer waters, ωB97M-V by Psi4 was 0.9 kJ/mol from the main method on average (1.3% of their free energies' mean size).", "runs": "The runs below include those on rival forms, whose warnings needn't apply to the forms that are used."}, "doubts": ["Some of these results are doubtful; see the notes after them."], "results": [{"model": "with 12 outer waters", "equation": "[Cu(H₂O)₆]²⁺ + CH₃S⁻ ⇌ [Cu(CH₃S)(H₂O)₄]⁺ + 2 H₂O", "known_error": "Against 553 binding constants that were measured, or follow from measured constants, ωB97M-V's values with 12 outer waters were 2.5 powers of ten off on average (50% of their mean size), with a mean error of +1.8. The other methods' average misses were: PBE0-D3(BJ) 3.3, r²SCAN-D4 2.9, CCSD(T) 2.5 (on 131). Between like-charged cases that differ only in the ion or the ligand, the 2741 changes were off by 67% of their measured mean size, and 92% of the 1754 of a power of ten or more had the right sign. Within one oxidation state, the 2708 changes were off by 67% of their measured mean size, and 92% of the 1736 of a power of ten or more had the right sign. The check of ωB97M-V, whose marks were 2 powers of ten, 50% and 85%, was missed. For the 270 with a ligand that we class, like this one, as binding by one donor, the mean error was +0.3, with a standard deviation of 1.9. For the 137 with this case's charges, the mean error was +1.3, with a standard deviation of 2.0. For the 59 with this ion, the mean error was +2.8, with a standard deviation of 2.0. Too few have this ligand to give an error for those.", "scatter": "Independent searches of one solute's outer waters scatter by about 6 kJ/mol, which here is a standard deviation of about 1.3 in the value.", "log₁₀ K of binding": {"ωB97M-V": 10.1, "PBE0-D3(BJ)": 11.9, "r²SCAN-D4": 12.3}, "agreement": "The 3 methods agree in sign, and span 2.2, or 22% of ωB97M-V's value. They share the structures and the model of the water, whose errors aren't in that spread."}, {"model": "with no outer waters", "equation": "[Cu(H₂O)₆]²⁺ + CH₃S⁻ ⇌ [Cu(CH₃S)(H₂O)₄]⁺ + 2 H₂O", "known_error": "Against 553 binding constants that were measured, or follow from measured constants, ωB97M-V's values with no outer waters were 9.3 powers of ten off on average (185% of their mean size), with a mean error of +9.3. The other methods' average misses were: PBE0-D3(BJ) 10.0, r²SCAN-D4 10.1, LC-ωPBE-D3(BJ) 10.4, CCSD(T) 9.1 (on 188). Between like-charged cases that differ only in the ion or the ligand, the 2741 changes were off by 121% of their measured mean size, and 93% of the 1754 of a power of ten or more had the right sign. Within one oxidation state, the 2708 changes were off by 120% of their measured mean size, and 93% of the 1736 of a power of ten or more had the right sign. The check of ωB97M-V, whose marks were 2 powers of ten, 50% and 85%, was missed. For the 270 with a ligand that we class, like this one, as binding by one donor, the mean error was +6.9, with a standard deviation of 5.1. For the 137 with this case's charges, the mean error was +7.7, with a standard deviation of 4.2. For the 59 with this ion, the mean error was +9.6, with a standard deviation of 5.4. Too few have this ligand to give an error for those.", "log₁₀ K of binding": {"ωB97M-V": 20.6, "PBE0-D3(BJ)": 23.0, "r²SCAN-D4": 24.5, "LC-ωPBE-D3(BJ)": 24.9}, "agreement": "The 4 methods agree in sign, and span 4.3, or 21% of ωB97M-V's value. They share the structures and the model of the water, whose errors aren't in that spread.", "in_another_continuum": {"ωB97M-V in C-PCM": 18.3}}], "free_energy's_parts_kJ_per_mol": {"ωB97M-V energy in a vacuum": -870.4, "ωB97M-V SMD solvation": 774.3, "B3LYP-D4 nuclear motion, with spin and symmetry": -21.4, "total with no outer waters": -117.5, "ωB97M-V change to the model with outer waters": 60.1, "total with 12 outer waters": -57.5}, "species": [{"species": "[Cu(H₂O)₆]²⁺", "spin": "doublet", "spins_tried": ["doublet"], "ωB97M-V_⟨S²⟩": 0.751, "coordination_number": 6, "shape": "octahedral", "bonds_to_the_centre": [{"donor": "H₂O", "B3LYP-D4_lengths_Å": [2.022, 2.025, 2.027, 2.028, 2.302, 2.309], "ωB97M-V_bond_orders": [0.18, 0.18, 0.18, 0.18, 0.07, 0.07]}], "ωB97M-V_charges_e": {"Cu": 1.49, "H₂O, on average": 0.09}, "ωB97M-V_spin_on_the_centre": 0.81, "most_positive_proton": {"on": "O", "ωB97M-V_charge_e": 0.442, "B3LYP-D4_bond_length_Å": 0.973}, "ωB97M-V_levels_eV": {"highest filled": -11.1, "lowest empty": -1.126}, "ωB97M-V_dipole_D": 3.8, "ωB97M-V_SMD_solvation_energy_kJ_per_mol": -919.8, "B3LYP-D4_zero_point_energy_kJ_per_mol": 385.2, "B3LYP-D4_symmetric_stretch_of_the_bonds_to_the_centre_cm⁻¹": 373, "symmetry_number": 24, "searched": {"relaxations by the learned potential": 264, "constitutions ranked by DFT": 8, "forms that DFT began to relax": 6}, "other_forms": [{"form": "[Cu(H₂O)₅]²⁺", "spin": "doublet", "shape": "square pyramidal", "donors": {"H₂O": 5}, "free_energy_above_it_with_no_outer_waters_kJ_per_mol": {"ωB97M-V": 5.5, "PBE0-D3(BJ)": 2.9, "r²SCAN-D4": 5.8, "LC-ωPBE-D3(BJ)": -0.2}}, {"form": "[Cu(H₂O)₄]²⁺", "spin": "doublet", "shape": "square planar", "donors": {"H₂O": 4}, "free_energy_above_it_with_no_outer_waters_kJ_per_mol": {"ωB97M-V": 33.1, "PBE0-D3(BJ)": 29.0, "r²SCAN-D4": 35.6, "LC-ωPBE-D3(BJ)": 23.6}}], "its_clusters_with_outer_waters": [{"hydrogen_bonds_given_to_the_outer_waters": 12, "hydrogen_bonds_taken_from_them": 5, "ωB97M-V_charge_on_them_e": 0.58, "B3LYP-D4_bonds_to_the_centre_Å": {"H₂O": [2.018, 2.023, 2.03, 2.035, 2.403, 2.435]}, "ωB97M-V_chemical_potential_less_that_with_no_outer_waters_kJ_per_mol": -25.5}, {"hydrogen_bonds_given_to_the_outer_waters": 12, "hydrogen_bonds_taken_from_them": 4, "ωB97M-V_charge_on_them_e": 0.6, "B3LYP-D4_bonds_to_the_centre_Å": {"H₂O": [1.963, 1.994, 2.066, 2.082, 2.33, 2.508]}, "ωB97M-V_chemical_potential_less_that_with_no_outer_waters_kJ_per_mol": -27.8}, {"hydrogen_bonds_given_to_the_outer_waters": 12, "hydrogen_bonds_taken_from_them": 4, "ωB97M-V_charge_on_them_e": 0.62, "B3LYP-D4_bonds_to_the_centre_Å": {"H₂O": [2.004, 2.019, 2.022, 2.033, 2.425, 2.428]}, "ωB97M-V_chemical_potential_less_that_with_no_outer_waters_kJ_per_mol": -25.9}]}, {"species": "CH₃S⁻", "spin": "singlet", "ωB97M-V_most_negative_donor's_charge_e": -0.85, "ωB97M-V_levels_eV": {"highest filled": -6.916, "lowest empty": 1.245}, "ωB97M-V_dipole_D": 3.99, "ωB97M-V_SMD_solvation_energy_kJ_per_mol": -248.8, "B3LYP-D4_zero_point_energy_kJ_per_mol": 94.8, "symmetry_number": 3, "searched": {"relaxations by the learned potential": 88, "constitutions ranked by DFT": 1, "forms that DFT began to relax": 1}, "its_clusters_with_outer_waters": [{"hydrogen_bonds_given_to_the_outer_waters": 0, "hydrogen_bonds_taken_from_them": 5, "ωB97M-V_charge_on_them_e": -0.41, "ωB97M-V_chemical_potential_less_that_with_no_outer_waters_kJ_per_mol": -42.9}, {"hydrogen_bonds_given_to_the_outer_waters": 0, "hydrogen_bonds_taken_from_them": 4, "ωB97M-V_charge_on_them_e": -0.39, "ωB97M-V_chemical_potential_less_that_with_no_outer_waters_kJ_per_mol": -34.1}, {"hydrogen_bonds_given_to_the_outer_waters": 0, "hydrogen_bonds_taken_from_them": 5, "ωB97M-V_charge_on_them_e": -0.42, "ωB97M-V_chemical_potential_less_that_with_no_outer_waters_kJ_per_mol": -40.4}]}, {"species": "[Cu(CH₃S)(H₂O)₄]⁺", "spin": "doublet", "spins_tried": ["doublet"], "ωB97M-V_⟨S²⟩": 0.754, "coordination_number": 5, "shape": "square pyramidal", "opposite_each_other": ["H₂O and H₂O", "H₂O and thiol S of CH₃S"], "bonds_to_the_centre": [{"donor": "thiol S of CH₃S", "B3LYP-D4_lengths_Å": [2.282], "ωB97M-V_bond_orders": [0.55]}, {"donor": "H₂O", "B3LYP-D4_lengths_Å": [2.069, 2.073, 2.092, 2.28], "ωB97M-V_bond_orders": [0.15, 0.15, 0.12, 0.07]}], "ωB97M-V_charges_e": {"Cu": 1.25, "CH₃S": -0.54, "H₂O, on average": 0.07}, "ωB97M-V_spin_on_the_centre": 0.62, "most_positive_proton": {"on": "O", "ωB97M-V_charge_e": 0.437, "B3LYP-D4_bond_length_Å": 0.972}, "ωB97M-V_levels_eV": {"highest filled": -8.308, "lowest empty": -1.025}, "ωB97M-V_dipole_D": 11.65, "ωB97M-V_SMD_solvation_energy_kJ_per_mol": -332.7, "B3LYP-D4_zero_point_energy_kJ_per_mol": 357.9, "symmetry_number": 1, "searched": {"relaxations by the learned potential": 132, "constitutions ranked by DFT": 7, "forms that DFT began to relax": 7}, "other_forms": [{"form": "[Cu(CH₃S)(H₂O)₅]⁺", "spin": "doublet", "shape": "octahedral", "donors": {"thiol S of CH₃S": 1, "H₂O": 5}, "free_energy_above_it_with_no_outer_waters_kJ_per_mol": {"ωB97M-V": 5.3, "PBE0-D3(BJ)": 7.7, "r²SCAN-D4": 4.9, "LC-ωPBE-D3(BJ)": 10.8}}, {"form": "[Cu(CH₃S)(H₂O)₃]⁺", "spin": "doublet", "shape": "tetrahedral", "donors": {"thiol S of CH₃S": 1, "H₂O": 3}, "free_energy_above_it_with_no_outer_waters_kJ_per_mol": {"ωB97M-V": 8.4, "PBE0-D3(BJ)": 2.3, "r²SCAN-D4": -1.1, "LC-ωPBE-D3(BJ)": -6.5}}], "B3LYP-D4_harmonic_wavenumbers_cm⁻¹": "18 36 63 71 106 114 128 140 157 164 172 178 189 202 214 233 312 338 339 342 432 476 483 503 574 609 618 698 945 957 1322 1419 1436 1570 1575 1586 1592 3028 3122 3134 3720 3730 3751 3762 3799 3806 3825 3839", "B3LYP-D4_atoms_Å": "Cu 0.000 0.000 0.000; C -1.574 2.627 -0.909; S -0.040 1.780 -1.426; H -1.566 2.845 0.169; H -1.631 3.581 -1.455; H -2.464 2.030 -1.154; O 0.362 1.182 1.664; O -2.173 -0.378 0.578; O 0.151 -1.324 -1.583; O 0.584 -1.609 1.203; H 0.214 -2.470 0.948; H -2.373 -1.327 0.620; H -0.219 -0.905 -2.379; H 0.491 2.108 1.398; H 0.366 -1.503 2.144; H -2.819 -0.018 -0.050; H -0.360 -2.142 -1.456; H -0.387 1.194 2.284", "its_clusters_with_outer_waters": [{"hydrogen_bonds_given_to_the_outer_waters": 8, "hydrogen_bonds_taken_from_them": 3, "ωB97M-V_charge_on_them_e": 0.36, "B3LYP-D4_bonds_to_the_centre_Å": {"thiol S of CH₃S": [2.321], "H₂O": [2.045, 2.051, 2.079, 2.318]}, "ωB97M-V_chemical_potential_less_that_with_no_outer_waters_kJ_per_mol": -23.5}], "the_first_cluster's_B3LYP-D4_atoms_Å": "Cu 0.000 0.000 0.000; C -1.906 2.620 -0.191; S -0.432 2.008 -1.081; H -1.673 2.832 0.860; H -2.238 3.549 -0.677; H -2.718 1.885 -0.238; O 0.133 0.851 1.855; O -2.071 -0.932 0.463; O 0.171 -0.982 -1.793; O 1.052 -1.593 0.823; H 0.931 -2.389 0.256; H -2.021 -1.900 0.641; H -0.555 -0.725 -2.411; H 0.518 1.760 1.806; H 0.692 -1.862 1.705; H -2.743 -0.813 -0.252; H 0.095 -1.958 -1.640; H -0.777 0.935 2.240; O -5.392 1.514 -0.281; H -6.303 1.184 -0.280; H -4.868 0.820 -0.748; O 1.312 3.251 1.299; H 0.939 3.124 0.397; H 0.892 4.060 1.631; O -0.082 -2.592 3.104; H 0.473 -3.169 3.649; H -0.595 -2.022 3.739; O 1.322 -5.795 -1.936; H 1.572 -6.446 -1.262; H 0.748 -6.286 -2.545; O -1.595 -1.031 4.709; H -1.078 -0.492 5.327; H -1.960 -0.390 4.047; O -2.420 0.553 2.682; H -3.159 1.199 2.566; H -2.448 -0.030 1.881; O 0.156 -3.522 -0.912; H 0.542 -4.362 -1.255; H -0.567 -3.754 -0.288; O -1.974 0.590 -5.929; H -1.097 0.703 -6.327; H -2.456 1.397 -6.172; O -1.687 -3.577 1.129; H -1.154 -3.361 1.933; H -2.410 -4.151 1.423; O -1.866 0.172 -3.217; H -1.889 0.359 -4.187; H -1.496 0.975 -2.779; O -3.878 -0.443 -1.527; H -4.383 -1.207 -1.844; H -3.239 -0.220 -2.253; O -4.530 2.243 2.225; H -4.248 3.167 2.144; H -4.835 1.990 1.318"}], "notes_on_the_results": {"doubts": ["CH₃S⁻: In a cluster with outer waters: It has an imaginary wavenumber of 119i cm⁻¹, which was counted as real, so it may not be a minimum.", "[Cu(CH₃S)(H₂O)₄]⁺: In a cluster with outer waters: It has an imaginary wavenumber of 116i cm⁻¹, which was counted as real, so it may not be a minimum."]}, "run_times": ["a search by a learned potential (OrbMol-v2, with a cheap continuum), with single points by B3LYP-D4 in C-PCM water in PySCF, 3 runs (3 to 19 atoms): 18 to 197 s each on 8 vCPUs (AMD EPYC).", "relaxation of the likeliest forms by B3LYP-D4 in C-PCM water, in PySCF, 2 runs (19 to 21 atoms): 597 to 999 s each on 8 vCPUs (AMD EPYC, Intel Xeon).", "a search by a learned potential (OrbMol-v2, with a cheap continuum), with single points and forces by B3LYP-D4 in C-PCM water in PySCF, 2 runs (19 to 21 atoms): 230 to 328 s each on 8 vCPUs (AMD EPYC).", "relaxation of the likeliest forms by B3LYP-D4 in C-PCM water, in PySCF, 2 runs (3 to 5 atoms): 17 to 29 s each on 4 vCPUs (AMD EPYC).", "vibrations by B3LYP-D4 in C-PCM water, in PySCF, 2 runs (3 to 5 atoms): 5 to 18 s each on 4 vCPUs (AMD EPYC).", "def2-TZVPD single points in PySCF, in four functionals in SMD water, and in ωB97M-V also in C-PCM and a vacuum, 10 runs (3 to 21 atoms): 11 to 640 s each on 4 vCPUs (AMD EPYC).", "vibrations by B3LYP-D4 in C-PCM water, in PySCF, 6 runs (13 to 21 atoms): 98 to 488 s each on 16 vCPUs (AMD EPYC, Intel Xeon).", "a search of outer waters by a learned potential (OrbMol-v2, with a cheap continuum), 8 runs (41 to 57 atoms): 345 to 1,180 s each on 32 vCPUs (AMD EPYC, Intel Xeon).", "relaxation with outer waters by B3LYP-D4 in C-PCM water, in PySCF, 8 runs (41 to 57 atoms): 333 to 1,299 s each on 16 vCPUs (AMD EPYC, Intel Xeon).", "vibrations with outer waters by B3LYP-D4 in C-PCM water, in PySCF, 15 runs (41 to 55 atoms): 874 to 2,006 s each on 32 vCPUs (AMD EPYC, Intel Xeon).", "def2-TZVPD single points in PySCF, in three functionals in SMD water, 4 runs (54 to 55 atoms): 1,244 to 1,639 s each on 16 vCPUs (AMD EPYC).", "def2-TZVPD single points in PySCF, in three functionals in SMD water, 3 runs (41 atoms): 575 to 874 s each on 8 vCPUs (AMD EPYC, Intel Xeon).", "def2-TZVPD single points in PySCF, in three functionals in SMD water (57 atoms): 1,341 s on 32 vCPUs (Intel Xeon)."]}